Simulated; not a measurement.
{"fragment": "CH3NHCH2", "formula": "C2H6N", "face": "W(110)", "about": "Part of a network of reactions for the thermal atomic layer deposition of W on itself. The slab was cut from the crystal at rev-vdW-DF2's lattice (a = 3.172 Å), and is 6.7 Å thick, with its lowest 50% of atoms held. In rev-vdW-DF2's tests of this slab with Cl, CO and an adatom, a finer k-mesh than the energies' moved an energy of adsorption by up to 0.04 eV (2.1%), a wider cell (where the site was the same) by 0.010 eV (0.5%), and more held layers by 0.02 eV (0.8%), where the percentages are of those energies' mean size.", "method": "Plane-wave PAW DFT. rev-vdW-DF2 made the structures and vibrations, from starts that learned potentials proposed, and r²SCAN+rVV10, optB88-vdW and RPBE are single points on those structures. optB88-vdW is close kin to rev-vdW-DF2, so their agreement shows little, and RPBE has no dispersion, so it binds large fragments too weakly. A star marks what is adsorbed. Each fragment is alone in its cell on a clean face, where a film that grows is crowded and rough. Energies are electronic, with no zero-point energy unless they say so. The slab is W64, with its lowest 32 atoms held, in a cell of 1.14 nm² by 25 Å, with a dipole correction. Its k-mesh is 3×3 for structures and 3×3 for energies, which are extrapolated from a Gaussian smearing of 0.2 eV. Each energy had a search for lower electronic states. rev-vdW-DF2's also tested for a magnet, and the other methods have spin only where it found one. Free molecules and solids were relaxed in rev-vdW-DF2 too, in cells and meshes of their own, and each method has one cutoff for them and the slab. Atoms count as bonded within 1.22 times the sum of their covalent radii plus 0.1 Å, and hollows of different stacking aren't told apart. Wavenumbers are with the slab held still, so by the reduced mass the stretch of a bond to one of its atoms is too low, by up to about half where that atom is much the lighter.", "search": "The learned potential PET-MAD relaxed 112 starts, which were made by docking it at random sites. It then tried 64 changes to the lowest. Another learned potential relaxed 144 more starts. DFT relaxed 4 of the proposed structures.", "known_errors": ["Against 9 binding energies of H, O and small molecules on Ru, Rh and Ir, derived from measurements, the mean absolute error was 0.33 eV (29% of the mean size) in rev-vdW-DF2, 0.49 (43%) in r²SCAN+rVV10, 0.33 (29%) in optB88-vdW and 0.29 (25%) in RPBE. In rev-vdW-DF2, all of them were too strong. RPBE's error is mostly that of NH₃ and two alkanes, which it binds too weakly or not at all. In rev-vdW-DF2, 7 differences between them of over 0.2 eV (0.61 on average) were 25% off, and 100% had the right sign. So rev-vdW-DF2 missed our pass mark (0.2 eV and 25%, with differences under 50% off and 85% right in sign). Trends between faces are barely tested. No measured case had a halogen, a precursor or a large ligand, or was on Mo or a compound.", "A random 75 early fragments were searched again, about three times as hard and from another seed. In rev-vdW-DF2 that found a state over 0.1 eV lower (3% of a mean formation energy) in 6 of them, by at most 0.8 eV. The larger ones among them had had about 50 to 65 starts on PET-MAD, where later ones have 112."], "formation_energy_eV": {"reaction": "2 CH4(g) + NH3(g) → CH3NHCH2* + 2.5 H2(g)", "rev-vdW-DF2": 0.48, "r²SCAN+rVV10": 0.5, "optB88-vdW": 0.52, "RPBE": 1.73, "range": "1.25 eV, 155% of their mean size (0.04 eV without RPBE)", "signs": "agree"}, "in_rev-vdW-DF2": {"bonded": "C to 2 W; N to 1 W", "bonds_to_the_slab_Å": {"C1–W(s)": [2.27, 2.48], "N4–W(s)": [2.23]}, "own_bonds_Å": {"C1–H2": 1.13, "C1–H3": 1.11, "C1–N4": 1.5, "N4–H5": 1.03, "N4–C6": 1.48, "C6–H7": 1.1, "C6–H8": 1.1, "C6–H9": 1.1}, "bader_charge_e": -0.43, "bader_charges_e": {"C1": -0.16, "H2": -0.02, "H3": 0.04, "N4": -1.02, "H5": 0.37, "C6": 0.3, "H7": 0.01, "H8": 0.03, "H9": 0.02}, "work_function_eV": {"clean": 5.02, "with_it": 4.16}, "d_band_centre_of_the_bonded_atoms_when_clean_eV": 0.0, "largest_move_of_a_slab_atom_Å": 0.1, "wavenumbers_cm-1": "82 125 204 221 255 333 392 424 525 826 934 1013 1044 1108 1167 1203 1323 1368 1389 1425 1434 2606 2857 2913 2981 3029 3324", "poses_and_their_eV_above_it_on_the_structures_mesh": [["C to 2 W; N to 1 W", 0.0], ["C to 2 W; N to 1 W", 0.02], ["C to 3 W; N to 1 W", 0.19]], "structure_Å": "C1 0.00 0.00 1.90; H2 -0.12 1.10 2.15; H3 0.80 -0.33 2.59; N4 -1.30 -0.66 2.23; H5 -1.09 -1.61 2.57; C6 -2.14 0.03 3.23; H7 -1.60 0.12 4.19; H8 -3.07 -0.52 3.37; H9 -2.39 1.04 2.86; W(s) 0.93 -0.91 0.04; W(s) -0.04 1.64 0.04; W(s) -1.89 -0.92 0.09"}, "run_times": ["a search for a fragment's poses with the learned potential PET-MAD (73 atoms): 360 s on 16 vCPUs (Intel Xeon).", "relaxations with a learned potential, and not DFT (73 atoms): 16 s on one shared H100.", "rev-vdW-DF2 relaxation of a slab, 5 runs (64 to 73 atoms): 78 to 762 s each on 16 vCPUs (AMD EPYC, Intel Xeon).", "rev-vdW-DF2 single point on a slab, with a search for lower electronic states, 3 runs (64 to 73 atoms): 122 to 389 s each on 16 vCPUs (AMD EPYC, Intel Xeon).", "r²SCAN+rVV10 single point on a slab, with a search for lower electronic states, 2 runs (64 to 73 atoms): 151 to 228 s each on 16 vCPUs (AMD EPYC).", "optB88-vdW single point on a slab, with a search for lower electronic states, 2 runs (64 to 73 atoms): 45 to 77 s each on 16 vCPUs (AMD EPYC, Intel Xeon).", "RPBE single point on a slab, with a search for lower electronic states, 2 runs (64 to 73 atoms): 29 to 86 s each on 16 vCPUs (AMD EPYC, Intel Xeon).", "rev-vdW-DF2 force constants of an adsorbate by finite differences in the DFT code, 2 runs (73 atoms): 825 to 2,237 s each on 16 vCPUs (AMD EPYC, Intel Xeon)."]}